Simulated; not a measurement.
{"formula": "BaWN3", "space_group": "C2/m", "property": "band gap under pressure", "method": {"name": "r²SCAN, from cells of slightly less and more volume with the shape and atoms relaxed, at 0 K", "program": "dft", "known_error": "In our tests of r²SCAN on nine mostly stiff crystals without moments, the gap's dE/d ln V was on average 1.0 eV from the measured one and its dE/dP 7 meV per GPa, though a soft crystal's error per GPa can be many times that."}, "notes": ["The slopes leave out spin–orbit coupling, which can change them.", "The remaining notes are on the crystal's structure and ground state.", "The gap in r²SCAN is typically 20 to 30% too narrow, by our tests."], "caution": "Some of these results are doubtful; see the notes after them.", "structure": {"cell": {"a": 13.848, "b": 3.894, "c": 6.499, "beta": 105.52}, "sites": [["Ba", "4i", 0.1025, 0, 0.312], ["W", "4i", 0.3396, 0, 0.1194], ["N", "4i", 0.1903, 0, 0.9794], ["N", "4i", 0.3573, 0, 0.4014], ["N", "4i", 0.4656, 0, 0.0536]], "relaxed_in": "r²SCAN", "starting_structure": "a calculated one from the Materials Project"}, "values": {"gap_slope_with_pressure_meV_per_GPa": 5.2, "gap_slope_with_log_volume_eV": -0.58, "least_direct_gap_slope_with_log_volume_eV": -0.24, "hydrostatic_bulk_modulus_GPa": 112}, "ground_state": {"method": "r²SCAN", "program": "dft", "energy_above_hull_meV_per_atom": 46, "band_gap_eV": 1.41, "band_gap_with_spin_orbit_eV": 1.39, "magnetic_order": "none"}, "notes_on_the_results": {"notes": ["With 2% less and more volume (steps of 0.02 in ln V), and the shape and atoms relaxed, the pressure changes by +2.32 and −2.15 GPa, which is a bulk modulus of 112 GPa. Each 1% of volume changes a by 0.43%, b by 0.14% and c by 0.39%, and the angles too.", "The r²SCAN gap changes by +11 meV when squeezed and by −12 meV when stretched, so dE/d ln V is −0.58 eV and dE/dP is 5.2 meV per GPa.", "The least direct gap changes by +4 meV when squeezed and by −6 meV when stretched, so its dE/d ln V is −0.24 eV and its dE/dP is 2.2 meV per GPa.", "A slope of under 1 eV in the volume is within the method's error, so even its sign is unsure.", "The remaining notes are on the crystal's structure and ground state.", "Another structure of this formula, one from the Materials Project in space group P2_1/c, lies 9 meV per atom below the crystal."]}, "run_times": {"this_property": ["r²SCAN relaxation in a fixed cell, 9 runs (10 atoms, 240 k-points): from 9 s (4 steps) to 30 s (6 steps) on 16 vCPUs (Intel Xeon), summing to 2.5 min.", "r²SCAN single point with band energies, 3 runs (10 atoms, 72 k-points): from 25 s (bands at 78 k-points) to 25 s (bands at 77 k-points) on 4 vCPUs (Intel Xeon), summing to 75 s.", "Together these used 46 vCPU-minutes."]}}